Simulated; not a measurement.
{"series": "On the (110) face of a rutile dioxide, a metal atom takes 3 tfac", "what_changes": "the compound", "about": "These values are gathered from the members' own records, and the series may have further members that aren't given here. A pair of members is compared in the methods that have both. The methods disagree on it if two put it in opposite orders, each by more than any stated margin, and it's otherwise too close to tell if one is within that margin. Signs are counted likewise. A percentage is null where the mean size is within the margin. Agreement between methods doesn't show that they're right.", "quantities": [{"quantity": "the energy to take up the last ligand from its acid, in eV", "methods_and_checks": ["A model of a step in thermal atomic layer etching. Materials and reagents are varied systematically, so this pair needn't be a known or workable etch. Each value is the energy of its equation's right side less the left, so a large positive one is a very unfavourable step. What isn't in square brackets is a gas. Each gas is the one written molecule, though some would condense or form dimers, as those of Al and Ga do strongly. Plane-wave PAW DFT, with no zero-point terms. Learned potentials proposed the structures, r²SCAN+rVV10 converged them, and any other method is a single point on those. RPBE has no dispersion term, so can put a state that dispersion binds, as it does a large adsorbed molecule, far too high. This sort missed our check against whether acetylacetone etches oxide powders continuously, a little or not at all, which tests only an order. Over 9 cases, the energy of an atom's whole removal from one flat face in r²SCAN+rVV10 put 7 of 20 like pairs (35%) in the measured order, where the mark was 75% and chance gives 50%. So these energies alone don't tell which oxides an acid etches. No other acid was tested. Split afterwards, 4 of 6 pairs of one valence were right, but only 3 of the other 14. The likely reason is that these energies lack the entropy of the gas that is used up, and so favour a metal that takes more ligands. With two or more ligands on the atom, one search alone can miss a far lower form. "], "members": [{"member": "SnO₂", "note": "[Sn with 2 tfac, 2 H] + Htfac → [Sn with 3 tfac, 3 H]. With 2 tfac, 1 proton lies under the surface, and no way there was calculated. So that state's energy isn't that of binding on top. With 3 tfac, the Sn atom has moved 2.2 Å from its site, and is already partly removed. tfac is trifluoroacetylacetonate. By a learned potential, the surface with 3 tfac on its Sn atom and 3 H on its O atoms is metastable by about 2.5 eV. Its own record lists a doubt.", "r²SCAN+rVV10": -1.01, "HSE06-D3(BJ)": -0.78, "rev-vdW-DF2": -0.61, "RPBE": 0.84, "ωB97M-V": -1.08}, {"member": "TiO₂", "note": "[Ti with 2 tfac, 2 H] + Htfac → [Ti with 3 tfac, 3 H]. With 2 tfac, the Ti atom has moved 5.3 Å from its site, and is already partly removed. With 3 tfac, the Ti atom has moved 6.2 Å from its site, and is already partly removed. tfac is trifluoroacetylacetonate. By a learned potential, the surface with 2 tfac on its Ti atom and 2 H on its O atoms is metastable by about 0.9 eV. Its own record lists a doubt.", "r²SCAN+rVV10": -0.99, "HSE06-D3(BJ)": -0.89, "rev-vdW-DF2": -0.8, "RPBE": 0.2, "ωB97M-V": -1.11}], "agreement": {"margin": 0.03, "all methods but RPBE": {"on_each_member's_sign": {"agree": 2, "disagree": 0}, "on_each_pair's_order": {"agree": 0, "disagree": 0, "too_close_to_tell": 1}}, "all methods": {"on_each_member's_sign": {"agree": 0, "disagree": 2}, "on_each_pair's_order": {"agree": 0, "disagree": 0, "too_close_to_tell": 1}}, "HSE06-D3(BJ) against r²SCAN+rVV10": {"on_each_member's_sign": {"agree": 2, "disagree": 0}, "on_each_pair's_order": {"agree": 0, "disagree": 0, "too_close_to_tell": 1}, "mean_difference": 0.165, "mean_absolute_difference_as_percent_of_the_mean_size": 16.5, "mean_absolute_difference_in_changes_between_members_as_percent_of_their_mean_size": null}, "rev-vdW-DF2 against r²SCAN+rVV10": {"on_each_member's_sign": {"agree": 2, "disagree": 0}, "on_each_pair's_order": {"agree": 0, "disagree": 0, "too_close_to_tell": 1}, "mean_difference": 0.295, "mean_absolute_difference_as_percent_of_the_mean_size": 29.5, "mean_absolute_difference_in_changes_between_members_as_percent_of_their_mean_size": null}, "ωB97M-V against r²SCAN+rVV10": {"on_each_member's_sign": {"agree": 2, "disagree": 0}, "on_each_pair's_order": {"agree": 0, "disagree": 0, "too_close_to_tell": 1}, "mean_difference": -0.095, "mean_absolute_difference_as_percent_of_the_mean_size": 9.5, "mean_absolute_difference_in_changes_between_members_as_percent_of_their_mean_size": null}, "RPBE against r²SCAN+rVV10": {"on_each_member's_sign": {"agree": 0, "disagree": 2}, "on_each_pair's_order": {"agree": 0, "disagree": 0, "too_close_to_tell": 1}, "mean_difference": 1.52, "mean_absolute_difference_as_percent_of_the_mean_size": 152.0, "mean_absolute_difference_in_changes_between_members_as_percent_of_their_mean_size": null}}}]}